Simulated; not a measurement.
{"formula": "MgFe2F6", "space_group": "Pnnm", "property": "magnetic ground state among collinear orders", "method": {"name": "r²SCAN+U (U = 2.5 eV on Fe)", "program": "dft", "known_error": "On oxides and halides with a U in our tests, it told rightly whether a magnet has a net moment or is an antiferromagnet in 158 of 184, missed measured ordered moments by 0.3 μB on average, and gave an order to 10 of 11 that really have none. Its competing phases and elements may have used any of our builds. Put on one zero, their energies agreed within 0.13 meV per atom in nine of ten, but about one magnetic run in fifty ended in another state."}, "notes": ["The moments are spins alone, and a site's is that within a sphere whose radius is about 0.4 of its atom's shortest bond.", "A label such as F1 counts that element's sites, in the structure's order.", "In our tests on five chlorides and bromides, the gap in r²SCAN with a U was up to 1.5 eV too narrow. We have tested no fluoride, whose gap may be several eV too narrow."], "caution": "Some of these results are doubtful; see the notes after them.", "structure": {"cell": {"a": 4.854, "b": 5.401, "c": 8.574}, "sites": [["Mg", "2a", 0, 0, 0], ["Fe", "4f", 0, 0.5, 0.1882], ["F", "4g", 0.1958, 0.32, 0], ["F", "8h", 0.2223, 0.8417, 0.168]], "relaxed_in": "r²SCAN+U (U = 2.5 eV on Fe)", "starting_structure": "a calculated one from the Alexandria database"}, "values": {"magnetic_order": "antiferromagnetic", "kind_of_order_is_decided_in_this_method": true, "net_moment_μB_per_formula_unit": 0.0, "site_moments_μB": {"Fe": [3.46, -3.46], "F1": [0.05, -0.05]}, "list_of_orders": [{"order": "the ground state's order (spins opposed in none of the Fe–Fe pairs at 3.23 Å and all at 3.78 Å)", "energy_meV_per_magnetic_atom": -6.4}, {"order": "spins opposed in all of the Fe–Fe pairs at 3.23 Å and all at 3.78 Å", "energy_meV_per_magnetic_atom": -6.3}, {"order": "spins opposed in none of the Fe–Fe pairs at 3.23 Å, half at 3.78 Å and none at 4.85 Å", "energy_meV_per_magnetic_atom": -3.4}, {"order": "spins opposed in none of the Fe–Fe pairs at 3.23 Å, half at 3.78 Å and all at 4.85 Å", "energy_meV_per_magnetic_atom": -3.4}, {"order": "parallel spins", "energy_meV_per_magnetic_atom": 0}]}, "ground_state": {"method": "r²SCAN+U", "program": "dft", "energy_above_hull_meV_per_atom": 55}, "notes_on_the_results": {"notes": ["By their coarse meshes of k-points, the list's energies can be several meV off.", "Spins are parallel out to 3.23 Å, and opposed in all of the Fe–Fe pairs at 3.78 Å and in none at 4.85 Å. The spins form alternating (010) layers, 2.7 Å apart.", "This is the lowest state found from 16 collinear starts. The list's distances and energies, per Fe, are from rougher runs with fewer k-points, on the structure relaxed from parallel spins. With the full k-points, and relaxed only where that promised a gain, this state lies 6.4 meV per Fe below parallel spins. Relaxing this order promised next to no gain, so its structure is the one to which the parallel start relaxed. The list leaves out further states, from −3.1 up.", "The electrons with a U may settle in several states, and this is the lowest that a search found in this cell. A run that starts from free atoms' orbitals, with high parallel spins, ends instead in another insulating state. That lies 5 meV per atom above the lowest state that a search of the orbitals finds, with both on a starting guess that a learned potential had relaxed and DFT hadn't."]}}